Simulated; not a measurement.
{"formula": "Y4Al4O11", "space_group": "P1", "property": "Seebeck coefficient against doping and temperature", "of": {"carriers": "electrons"}, "method": {"name": "Boltzmann equation at a constant relaxation time, on HSE06's bands with spin–orbit coupling, as our own script fitted them to its levels and r²SCAN's", "program": "The DFT code and BoltzTraP2 26.3.1", "known_error": "In our only tests with gaps over 1 eV in r²SCAN, on three oxides and TiCoSb, whose gaps reach 2.2 eV, it fell short of all 14 measured coefficients, typically by a third."}, "notes": ["BoltzTraP2 interpolated the bands from 546 k-points that symmetry leaves distinct, and misses further points near the edges by about 1 meV.", "Each mass is that of one parabolic band with as many electrons and the same conductivity or Seebeck coefficient.", "The values without an axis are for grains of all orientations side by side. In so low a symmetry the axes are the conductivity's principal ones, which are found anew at each doping and temperature.", "While one sign of carrier conducts, the coefficient depends on how the relaxation time changes with energy, and not on its length. The second set of values has scattering in proportion to the density of states, which in doped crystals missed measurements by more, nearly always falling short, and sometimes had the wrong sign.", "The highest power factor is sought among the dopings of 10¹⁷ to 10²¹ per cm³ that give the coefficient the carriers' own sign, and leave the Fermi level within 0.5 eV of the gap.", "Doping only moves the Fermi level in the static crystal's bands, which is crude at 10²¹ per cm³. Phonon drag and polarons are left out, and whether the crystal can be so doped or so heated isn't calculated.", "The remaining notes are on the crystal's structure and ground state.", "The gap in r²SCAN is typically 20 to 30% too narrow, by our tests."], "values": {"net_doping_per_cm3": [1e+18, 1e+19, 1e+20, 1e+21], "seebeck_coefficient_microvolt_per_K": {"300 K": [-611, -413, -220, -75], "600 K": [-699, -501, -305, -126], "900 K": [-744, -546, -348, -157]}, "seebeck_coefficient_with_scattering_by_density_of_states_microvolt_per_K": {"300 K": [-566, -369, -178, -20], "600 K": [-641, -443, -246, -63], "900 K": [-690, -491, -294, -106]}, "seebeck_coefficient_by_axis_microvolt_per_K": {"best conducting": {"300 K": [-602, -404, -211, -70], "600 K": [-689, -491, -295, -118], "900 K": [-736, -537, -340, -150]}, "second": {"300 K": [-613, -416, -222, -80], "600 K": [-703, -505, -309, -134], "900 K": [-751, -553, -356, -166]}, "third": {"300 K": [-633, -435, -240, -80], "600 K": [-716, -518, -320, -131], "900 K": [-752, -554, -355, -158]}}, "conductivity_over_relaxation_time_1e18_per_ohm_m_s": {"300 K": [0.013, 0.13, 1.3, 12], "600 K": [0.011, 0.11, 1.1, 9.7], "900 K": [0.0092, 0.091, 0.9, 7.8]}, "conductivity_over_relaxation_time_by_axis_1e18_per_ohm_m_s": {"best conducting": {"300 K": [0.02, 0.2, 2.0, 16], "600 K": [0.017, 0.17, 1.6, 13], "900 K": [0.013, 0.13, 1.3, 10]}, "second": {"300 K": [0.012, 0.12, 1.2, 11], "600 K": [0.011, 0.11, 1.0, 9.4], "900 K": [0.0087, 0.087, 0.86, 7.7]}, "third": {"300 K": [0.0068, 0.068, 0.71, 7.7], "600 K": [0.0071, 0.071, 0.71, 6.5], "900 K": [0.006, 0.06, 0.6, 5.2]}}, "fermi_level_above_the_conduction_band_bottom_eV": {"300 K": [-0.12, -0.06, 0.01, 0.13], "600 K": [-0.3, -0.18, -0.06, 0.1], "900 K": [-0.5, -0.33, -0.14, 0.06]}, "conductivity_mass_in_electron_masses": {"300 K": [2.2, 2.2, 2.2, 2.4], "600 K": [2.5, 2.5, 2.5, 2.9], "900 K": [3.1, 3.1, 3.1, 3.6]}, "seebeck_mass_in_electron_masses": {"300 K": [2.5, 2.5, 2.5, 2.6], "600 K": [2.5, 2.5, 2.5, 2.4], "900 K": [2.3, 2.3, 2.3, 2.2]}, "highest_power_factor_over_relaxation_time_1e10_W_per_m_K2_s": {"300 K": 7.3, "600 K": 17, "900 K": 20}, "doping_at_that_power_factor_per_cm3": {"300 K": 3e+20, "600 K": 6e+20, "900 K": 7e+20}, "seebeck_coefficient_at_that_power_factor_microvolt_per_K": {"300 K": -139, "600 K": -162, "900 K": -182}, "gap_of_these_bands_eV": 2.77}, "structure": {"cell": {"a": 5.183, "b": 5.309, "c": 7.375, "alpha": 89.96, "beta": 89.92, "gamma": 89.84}, "sites": [["Y", "1a", 0, 0, 0], ["Y", "1a", 0.0222, 0.1017, 0.5], ["Y", "1a", 0.4956, 0.6001, 0.5039], ["Y", "1a", 0.5221, 0.4998, 0.0019], ["Al", "1a", 0.0102, 0.5513, 0.2509], ["Al", "1a", 0.0111, 0.5493, 0.7503], ["Al", "1a", 0.5112, 0.0492, 0.751], ["Al", "1a", 0.5113, 0.0505, 0.2516], ["O", "1a", 0.0941, 0.5709, 0.0002], ["O", "1a", 0.2194, 0.8424, 0.294], ["O", "1a", 0.2186, 0.8432, 0.707], ["O", "1a", 0.3032, 0.3432, 0.2966], ["O", "1a", 0.4267, 0.0738, 0], ["O", "1a", 0.5908, 0.0321, 0.5018], ["O", "1a", 0.7177, 0.7579, 0.7944], ["O", "1a", 0.7194, 0.7603, 0.2058], ["O", "1a", 0.8018, 0.2588, 0.7934], ["O", "1a", 0.8037, 0.2583, 0.2066], ["O", "1a", 0.9266, 0.531, 0.5004]], "relaxed_in": "r²SCAN", "starting_structure": "a calculated one from the Open Quantum Materials Database"}, "ground_state": {"method": "r²SCAN", "program": "dft", "energy_above_hull_meV_per_atom": 82, "magnetic_order": "none"}, "notes_on_the_results": {"notes": ["The bands are r²SCAN's, corrected by a fit to HSE06's own levels at 44 k-points. Near the edges the fit misses a point that is left out of it by about 4 meV, on average.", "The bands have a gap of 2.77 eV, against a gap of 2.20 eV in r²SCAN with spin–orbit coupling.", "Within 0.3 eV of their bottom, the conduction bands have minima at Γ (one valley) and at a point near k = (0.32, −0.38, 0.46) (2 valleys, 0.15 eV higher). Here k is in the reciprocal axes of the conventional cell. Valleys with a barrier of under 15 meV between them count as one."]}, "run_times": {"this_property": ["r²SCAN+SOC single point with band energies, 9 runs (19 atoms, 48 k-points): from 26 s (bands at 33 k-points) to 51 s (bands at 89 k-points) on 16 vCPUs, summing to 5.6 min.", "Gaussian-process model of a hybrid's correction to the bands, 3 runs: 3 s each on 4 vCPUs (Intel Xeon), summing to 9 s.", "HSE06+SOC single point with band energies, 2 runs (19 atoms, 24 k-points, light settings): 2.6 min (bands at 12 k-points) and 2.9 min (bands at 18 k-points) on 16 vCPUs (AMD EPYC).", "BoltzTraP2, band interpolation and Boltzmann transport (19 atoms, 12 bands, 546 irreducible k-points): 8 s on 4 vCPUs (Intel Xeon).", "BoltzTraP2, band interpolation and search for valleys (19 atoms, 12 bands, 546 irreducible k-points): 5 s on 4 vCPUs (Intel Xeon).", "Together these used 3.0 vCPU-hours."]}}